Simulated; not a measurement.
{"formula": "Sr3YSe4", "space_group": "Cmmm", "property": "relaxed structure and formation energy", "method": {"name": "r²SCAN+rVV10", "program": "dft"}, "notes": ["A learned potential took the relaxation's first steps, and DFT finished it. No distortion of lower symmetry was looked for, except any that an order of spins or orbitals brings, so the crystal may be unstable against one.", "The hull is built from a list of measured and predicted phases of these elements, in the same method. Most of those were relaxed by a learned potential and then loosely by DFT, which in a few left the potential's cell as it was.", "In our tests the cohesive energies of 22 transition metals missed by 0.4 eV per atom on average, and a compound carries its elements' errors in proportion.", "The states at the Fermi level are averaged over about 0.1 eV.", "A label such as Sr1 counts that element's sites, in the structure's order.", "The formation energy is relative to fcc Sr (ferromagnetic in r²SCAN+rVV10, unlike the real metal; the moments lower that metal by about 8 meV per Sr atom), hcp Y (ferromagnetic in r²SCAN+rVV10, unlike the real metal; the moments lower that metal by about 40 meV per Y atom) and trigonal Se.", "Our list of phases has no other structure of this formula, so none was compared."], "structure": {"cell": {"a": 8.643, "b": 12.183, "c": 4.283}, "sites": [["Sr", "2a", 0, 0, 0], ["Sr", "4f", 0.25, 0.25, 0.5], ["Y", "2b", 0.5, 0, 0], ["Se", "4h", 0.2648, 0, 0.5], ["Se", "4i", 0, 0.2587, 0]], "relaxed_in": "r²SCAN+rVV10", "before_relaxation": {"source": "a calculated one from the Alexandria database", "space_group": "Cmmm", "cell": {"a": 8.719, "b": 12.275, "c": 4.322}, "sites": [["Sr", "2a", 0, 0, 0], ["Sr", "4f", 0.25, 0.25, 0.5], ["Y", "2b", 0.5, 0, 0], ["Se", "4h", 0.2652, 0, 0.5], ["Se", "4i", 0, 0.259, 0]]}}, "values": {"formation_energy_eV_per_atom": -2.268, "energy_above_hull_meV_per_atom": 33, "cohesive_energy_eV_per_atom": 4.89, "band_gap_eV": 0.0, "states_at_fermi_level_per_eV_per_atom": 0.26, "unenhanced_sommerfeld_coefficient_mJ_per_K2_per_mol_of_atoms": 0.6, "density_g_per_cm3": 4.92, "volume_Å3_per_atom": 28.19, "magnetic_order": "none", "dimensions_of_bonding": 3, "is_polar": false, "nearest_neighbours_Å": {"Y–Se": 2.94, "Sr–Se": 3.04}, "neighbours": {"Sr1": "6 Se (4 at 3.13 and 2 at 3.15 Å) [SrSe₆ octahedron, angles 86 to 94°]", "Sr2": "6 Se (4 at 3.04 and 2 at 3.05 Å) [SrSe₆ octahedron, angles 86 to 94°]", "Y": "6 Se (2 at 2.94 and 4 at 2.95 Å) [YSe₆ octahedron]", "Se1": "2 Y at 2.95 Å and 4 Sr (2 at 3.05 and 2 at 3.13 Å)", "Se2": "1 Y at 2.94 Å and 5 Sr (4 at 3.04 and 1 at 3.15 Å)"}, "lowest_mixture_of_other_formulas": [{"formula": "SrSe", "space_group": "Fm-3m", "share_of_atoms": 0.75, "formation_energy_eV_per_atom": -2.388, "structure_is_from": "the Materials Project"}, {"formula": "YSe", "space_group": "Fm-3m", "share_of_atoms": 0.25, "formation_energy_eV_per_atom": -2.041, "structure_is_from": "the Materials Project"}], "energy_above_that_mixture_meV_per_atom": 33}, "notes_on_the_results": {"notes": ["Through its 6 Se, Sr1 shares edges with 10 Sr and 2 Y, and corners with 6 Y. Through its 6 Se, Sr2 shares edges with 8 Sr and 4 Y, and corners with 6 Sr (Sr–Se–Sr 175 to 176°). Through its 6 Se, Y shares edges with 10 Sr and 2 Y, and corners with 6 Sr.", "No lower state came from starting with parallel or opposed spins."], "on_the_method": {"known_error": "On compounds with a large volume per atom in our tests, it missed measured formation enthalpies by 0.06 eV per atom and volumes by 1.7% on average. Its competing phases and elements may have used any of our builds. Put on one zero, their energies agreed within 0.13 meV per atom in nine of ten, but about one magnetic run in fifty ended in another state."}}, "run_times": {"relaxation_and_ground_state": ["The learned potential PET-MAD, first guess at the structure, which DFT may not use (8 atoms): 11 s on 4 vCPUs (AMD EPYC).", "r²SCAN+rVV10 single point, 6 runs (8 atoms): from 11 s (128 k-points, light settings) to 22 s (384 k-points) on 4 vCPUs (AMD EPYC), summing to 1.7 min.", "r²SCAN+rVV10 single point, 4 runs (16 atoms, spin-polarised, light settings): from 6 s to 12 s (both of those: 64 k-points) on 16 vCPUs (AMD EPYC), summing to 35 s.", "r²SCAN+rVV10 relaxation (8 atoms, 180 k-points, 5 steps): 12 s on 16 vCPUs (AMD EPYC).", "r²SCAN+rVV10 single point with band energies (8 atoms, 224 k-points, bands at 168 k-points): 11 s on 16 vCPUs (AMD EPYC).", "Together these used 23 vCPU-minutes."]}}